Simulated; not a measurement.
{"formula": "Nb5Cu4Ge4", "space_group": "I4/m", "property": "relaxed structure and formation energy", "method": {"name": "r²SCAN", "program": "dft", "known_error": "On alloys and other crystals with few anions or none in our tests, it missed measured formation enthalpies by 0.05 eV per atom and volumes by 1.5% on average. Its competing phases and elements may have used any of our builds. Put on one zero, their energies agreed within 0.13 meV per atom in nine of ten, but about one magnetic run in fifty ended in another state."}, "notes": ["A learned potential took the relaxation's first steps, and DFT finished it. No distortion of lower symmetry was looked for, except any that an order of spins or orbitals brings, so the crystal may be unstable against one.", "The hull is built from a list of measured and predicted phases of these elements, in the same method. Most of those were relaxed by a learned potential and then loosely by DFT, which in a few left the potential's cell as it was.", "In our tests the cohesive energies of 22 transition metals missed by 0.4 eV per atom on average, and a compound carries its elements' errors in proportion.", "The states at the Fermi level are averaged over about 0.1 eV.", "A label such as Nb1 counts that element's sites, in the structure's order.", "The formation energy is relative to bcc Nb, fcc Cu and diamond Ge.", "Our list of phases has no other structure of this formula, so none was compared."], "values": {"formation_energy_eV_per_atom": -0.382, "energy_above_hull_meV_per_atom": 0, "cohesive_energy_eV_per_atom": 5.25, "band_gap_eV": 0.0, "states_at_fermi_level_per_eV_per_atom": 0.29, "unenhanced_sommerfeld_coefficient_mJ_per_K2_per_mol_of_atoms": 0.67, "density_g_per_cm3": 8.6, "volume_Å3_per_atom": 15.0, "magnetic_order": "none", "dimensions_of_bonding": 3, "is_polar": false, "nearest_neighbours_Å": {"Cu–Ge": 2.38, "Nb–Ge": 2.64}, "neighbours": {"Nb1": "4 Ge at 2.68 Å and 8 Nb at 3.03 Å [distorted cuboctahedron]", "Nb2": "5 Ge (2 at 2.64, 2 at 2.74 and 1 at 2.80 Å), 4 Cu (2 at 2.97, 1 at 3.00 and 1 at 3.04 Å) and 6 Nb (2 at 3.03, 2 at 3.31 and 2 at 3.41 Å)", "Cu": "3 Ge (2 at 2.38 and 1 at 2.40 Å), 5 Cu (4 at 2.62 and 1 at 2.65 Å) and 4 Nb (2 at 2.97, 1 at 3.00 and 1 at 3.04 Å)", "Ge": "3 Cu (2 at 2.38 and 1 at 2.40 Å) and 6 Nb at 2.64 to 2.80 Å"}, "shortest_distances_of_other_pairs_Å": {"Ge–Ge": 3.66}, "lowest_mixture_of_other_formulas": [{"formula": "NbCuGe", "space_group": "P4/nmm", "share_of_atoms": 0.577, "formation_energy_eV_per_atom": -0.344, "structure_is_from": "OQMD"}, {"formula": "Nb5Ge3", "space_group": "I4/mcm", "share_of_atoms": 0.308, "formation_energy_eV_per_atom": -0.555, "structure_is_from": "Alexandria"}, {"formula": "Cu", "share_of_atoms": 0.115}], "energy_above_that_mixture_meV_per_atom": -13}, "structure": {"cell": {"a": 10.318, "c": 3.662}, "sites": [["Nb", "2a", 0, 0, 0], ["Nb", "8h", 0.3047, 0.372, 0], ["Cu", "8h", 0.1009, 0.5792, 0], ["Ge", "8h", 0.0605, 0.2527, 0]], "relaxed_in": "r²SCAN", "before_relaxation": {"source": "a guess, made by putting other elements into another crystal's structure, and relaxing or resizing it with learned potentials", "space_group": "I4/m", "cell": {"a": 10.33, "c": 3.653}, "sites": [["Nb", "2a", 0, 0, 0], ["Nb", "8h", 0.303, 0.3734, 0], ["Cu", "8h", 0.0993, 0.5793, 0], ["Ge", "8h", 0.0624, 0.252, 0]]}}, "notes_on_the_results": {"notes": ["The relaxed crystal is itself among the listed phases, one built by analogy with a form of Nb₅Cu₄Si₄.", "No lower state came from starting with parallel spins."]}, "run_times": {"relaxation_and_ground_state": ["The learned potential PET-MAD, first guess at the structure, which DFT may not use (13 atoms): 12 s on 4 vCPUs (AMD EPYC).", "r²SCAN single point, 4 runs (13 atoms): from 9 s (160 k-points, light settings) to 21 s (160 k-points, spin-polarised, light settings) on 4 vCPUs (AMD EPYC), summing to 63 s.", "r²SCAN single point (13 atoms, 648 k-points): 14 s on 16 vCPUs (AMD EPYC).", "r²SCAN relaxation (13 atoms, 192 k-points, 6 steps): 13 s on 16 vCPUs (AMD EPYC).", "r²SCAN single point with band energies (13 atoms, 324 k-points, bands at 195 k-points): 21 s on 16 vCPUs (AMD EPYC).", "Together these used 18 vCPU-minutes."]}}